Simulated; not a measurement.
{"formula": "Rb2SrPaS4", "space_group": "P2/m", "property": "refractive index and optical absorption", "method": {"name": "r²SCAN+rVV10 by independent particles, moved to HSE06's gap, without excitons, local fields, phonons or spin–orbit coupling", "program": "dft", "known_error": "We have no test on magnets, and in our tests on 54 other crystals with direct gaps over 1.2 eV, it missed the refractive index measured below the gap by 3% on average."}, "notes": ["Spin–orbit coupling, which is left out, splits a partly filled f shell, and may change the gap and this spectrum markedly.", "The onsets share the error of HSE06's gap. We have no test on such magnets, and in our tests on four magnetic dioxides of actinides HSE06 missed the measured gap by 0.3 eV on average.", "Coordinates of k are in the reciprocal axes of the conventional cell.", "The remaining notes are on the crystal's structure and ground state.", "Few compounds of Pa have been made, so a missing competing phase is likelier than usual.", "A partly filled 5f shell has several states in r²SCAN, and a calculation can end in one that is up to 0.1 eV per atom above the lowest, with another gap and another ranking of the magnetic orders.", "r²SCAN puts the filled 5f levels of protactinium too high and the empty ones too low, so the real gap may be much wider than r²SCAN's.", "With spin–orbit coupling a gap in r²SCAN+rVV10 is usually too narrow, so it needn't be nearer the real one than the gap without.", "r²SCAN+rVV10 can choose the wrong magnetic order, or give one to a crystal that really has none."], "caution": "Some of these results are doubtful; see the notes after them.", "values": {"refractive_index_at_long_wavelengths": 2.03, "electronic_permittivity": 4.13, "refractive_index_at_589_nm": 2.17, "refractive_index_at_589_nm_by_polarisation": {"at 34° from c": 2.07, "along b": 2.16, "at 17° from a": 2.27}, "birefringence_at_long_wavelengths": 0.099, "birefringence_at_589_nm": 0.204, "abbe_number": null, "onset_of_direct_absorption_at_1_per_μm_eV": 2.13, "onset_above_band_gap_eV": 0.18, "onset_of_direct_absorption_at_10_per_μm_eV": 4.8, "direct_absorption_at_589_nm_per_μm": 0.54, "efficiency_of_an_ideal_solar_cell_0.5_μm_thick_by_direct_absorption_percent": 13.5}, "structure": {"cell": {"a": 7.355, "b": 4.233, "c": 7.968, "beta": 107.75}, "sites": [["Rb", "1a", 0, 0, 0], ["Rb", "1e", 0.5, 0.5, 0], ["Sr", "1f", 0, 0.5, 0.5], ["Pa", "1g", 0.5, 0, 0.5], ["S", "2m", 0.2592, 0, 0.6995], ["S", "2n", 0.2864, 0.5, 0.3032]], "relaxed_in": "r²SCAN+rVV10", "starting_structure": "a calculated one from the Alexandria database"}, "ground_state": {"method": "r²SCAN+rVV10", "program": "dft", "energy_above_hull_meV_per_atom": 0, "magnetic_order": "ferromagnetic", "kind_of_order_is_decided_in_this_method": false}, "notes_on_the_results": {"notes": ["Every transition is moved up by 1.37 eV, which makes the least direct gap 2.10 eV, as in HSE06. The band gap in HSE06 is 1.95 eV, and without phonons nothing is absorbed between the two.", "The transition across r²SCAN+rVV10's least direct gap, at a point near k = (0.5, 0.38, −0.5), is forbidden or nearly so: its Kane energy 2|p|²/m is under 0.01 eV. The first transition at that point whose mean Kane energy is 1 eV or more lies 3.01 eV higher.", "Some polarisation reaches 1 per μm at 2.10 eV, and each has done so by 2.86 eV. But they don't all reach it at once until 4.66 eV.", "Up to 9 eV, the mean ε₂, smoothed by 0.1 eV, has peaks of 0.37 at 2.6 eV, 5.4 at 5.4 eV and 4.8 at 6.5 eV.", "Light of 589 nm lies above the direct gap, so the index there is the real part of a complex one, which we haven't tested and which can change fast with the wavelength. The mean index rises by 0.0219 from 656 to 486 nm, for an Abbe number of 53.4, which doesn't count, since the crystal absorbs at or near those wavelengths.", "Sunlight (AM1.5G) offers 15.6 mA/cm² above the band gap of 1.95 eV, of which a film 500 nm thick on a mirror, with no reflection at its front, absorbs 8.9 by direct transitions. With only the radiative loss of a perfect absorber with that gap, a film's efficiency would be 13.5%. That is as uncertain as the absorption near the edge.", "The shift exceeds the gap that it corrects, so the strength of the absorption near the edge is uncertain. Where that absorption is strong, the index is uncertain too, even at long wavelengths. In a magnet one shift for all transitions is crude, and those within an ion's own shell, which colour many such crystals, are missing. With Pa, spin–orbit coupling could lower the edge by anything from almost nothing to about 1.2 eV, and no value from this spectrum is corrected for that. If p, d or f levels of Pa form a band edge, spin–orbit coupling mixes them, which can brighten a weak or forbidden transition, though not one that parity forbids, and can shrink the spread between polarisations. r²SCAN+rVV10 misplaces the f levels of Pa, so the transitions from or to them are unreliable.", "The remaining notes are on the crystal's structure and ground state.", "The ground state's moments on protactinium are the spins alone, without the orbital moments that spin–orbit coupling brings. The real moments on protactinium, and their order, may be quite different, or they may vanish.", "The magnetic order is undecided, since the lowest states are too close to rank with confidence.", "The magnetic order is in doubt, since the runs that ranked the orders may have filled the orbitals differently."]}, "run_times": {"this_property": ["HSE06 single point with band energies, 2 runs (8 atoms, 45 k-points, bands at 10 k-points, spin-polarised): 4.0 to 5.2 min each on 16 vCPUs (Intel Xeon).", "PBEsol+U single point, 3 runs (8 atoms, 12 k-points, spin-polarised): 6 to 28 s each on 4 vCPUs (Intel Xeon), summing to 51 s.", "PBEsol+U search for the lowest filling of the orbitals (8 atoms, 12 k-points, spin-polarised, light settings): 50 s on 4 vCPUs (Intel Xeon).", "r²SCAN+rVV10 single point with independent-particle optics, 2 runs (8 atoms, 384 k-points, spin-polarised): 1.9 min (1 k-point for the optics, 31 empty bands) and 8.9 min (59 empty bands, k·p interpolation between the k-points) on 16 vCPUs (Intel Xeon).", "Together these used 5.4 vCPU-hours."]}}